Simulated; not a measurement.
{"material": "amorphous SiO₂/largely crystalline HfO₂ with an oxide layer of 50% Ce and 50% Sn", "family": "dipole layers between amorphous silica and largely crystalline hafnia", "design": {"dopant": "Sn", "codopant": "Ce", "share": 50}, "added_cations_1e14_per_cm2": {"Ce": 3.63, "Sn": 3.63}, "method": "Learned potentials made this structure. NEP89 quenched the two films, and PET-MAD relaxed them, and then, with every mass set to 25 u, melted the middle of the stack at 5000 K, held it at 3200 K for 4.5 ps, cooled it to 1400 K in 9 ps and then to 100 K, and relaxed it. r²SCAN at 500 eV (PAW, Γ point, dipole correction) then relaxed it for up to 12 steps, towards 0.12 eV/Å. Atoms tagged 0 stayed where the potentials put them, and those tagged 2 moved as one body. The undoped stacks' and crystalline oxides' values were calculated beforehand in the DFT code, with the same PAW files. A threshold shift is the vacuum step of a blank, which is the same stack with a layer of HfO₂, less this stack's.", "check_against_measurements": "This method missed its check: for six elements, differences between mean shifts were 0.32 V off, where 0.25 was allowed and predicting no change gives 0.44. That supports a large change's direction, and not its size. The other quantities are unchecked. No measured shift was compared for Ce. No measured shift was compared for Sn.", "limits": "There is no silicon channel, gate metal or fixed charge, and the layer was put at the interface by hand. The potentials have no explicit long-range electrostatics. PET-MAD's energies favour large dipoles more than r²SCAN's do, so it probably exaggerates differences between layers. The slab's free faces can set its gap. The melt's height is fixed by an assumed volume for each oxide, which the added thickness mostly repeats.", "note": "This is one small glass. Its step scatters from glass to glass by 0.6 to 1.2 V, depending on the layer, so only the mean of many is a prediction. A state's shares are as the DFT code divides it among the atoms, and another division would give other shares.", "zero_of_the_shifts": "The blank only adds HfO₂ to HfO₂, which should shift nothing, yet its vacuum step lies 0.26 ± 0.05 V from that of the stack with no layer, for an unknown cause. So the zero of these shifts is unsure by about that much, and those from the blank were mostly more negative than the measured ones.", "threshold_shift_of_all_cells_V": {"mean": -0.331, "standard_error": 0.055, "cells": 119, "mean_from_the_stack_with_no_layer": -0.073}, "r2SCAN": {"vacuum_step_hafnia_less_silica_eV": -1.848, "slab_gap_eV": 1.492, "highest_filled_state_shares": {"O": 0.94, "Si": 0.03, "Hf": 0.0, "Ce": 0.03, "Sn": 0.0}, "lowest_empty_state_shares": {"O": 0.04, "Si": 0.0, "Hf": 0.0, "Ce": 0.96, "Sn": 0.0}, "threshold_shift_V": 0.263, "largest_force_left_eV_per_angstrom": 0.12, "dopants": {"Ce": {"effective_coordination_number": 5.11, "oxygen_bond_angstrom": 2.233, "share_of_its_oxygens_on_Si": 0.45, "share_of_its_oxygens_on_Hf": 0.45}, "Sn": {"effective_coordination_number": 4.71, "oxygen_bond_angstrom": 2.02, "share_of_its_oxygens_on_Si": 0.37, "share_of_its_oxygens_on_Hf": 0.47}}, "Si_O_Si_bridges": 40, "oxygens_on_one_Si": 16, "O_O_bonds": 0}, "structure_from_the_learned_potentials": {"cell_angstrom": [10.5, 10.5, 30.0], "elements": "O O Si O O O O Si O O O Si O O O Si O Si Si O O O O O O O Si O Si Si O O O Si O O Si O Si O Si O O O O Si O O Si O Si O O O O Si O O Si O O Si Si O O Si Si O Si Si O O O Hf O Hf O Hf Hf Hf Hf Hf O O O O O Hf O O O O O O O Hf O Hf O Hf O Hf O O Hf O Hf O Hf O O O Hf O O O O Hf O O O O O Hf O Hf Hf O O O Hf O Hf O O O O Hf O Hf O O O O Ce O O Ce O O Sn Ce O O O O O Sn O O O O Sn O Ce Sn O O", "tags": "011101100111100111110100110110010101000001100110000011000111101100001101111222121222221211121211222122211122121111222122121211211211111122222121111111111111111111111111", "positions_angstrom": [[8.967, 6.445, 8.533], [9.946, 0.287, 13.012], [2.417, 2.952, 11.823], [4.982, 6.847, 10.049], [9.405, 0.626, 8.419], [8.174, 1.484, 16.392], [9.164, 5.087, 10.637], [9.169, 3.607, 6.664], [5.308, 5.463, 5.705], [5.532, 4.061, 18.929], [7.878, 9.042, 12.735], [8.74, 6.306, 17.046], [1.747, 6.985, 11.568], [7.286, 8.563, 8.296], [1.901, 3.538, 7.946], [0.807, 0.443, 12.144], [3.799, 8.209, 12.341], [2.044, 4.354, 9.302], [9.62, 10.408, 9.822], [2.867, 9.297, 10.044], [4.008, 9.13, 7.785], [3.624, 4.707, 9.501], [6.119, 5.39, 8.138], [0.86, 5.498, 9.206], [1.982, 6.431, 14.2], [8.399, 0.233, 10.859], [3.455, 10.267, 8.781], [6.301, 2.343, 11.023], [1.608, 5.795, 12.749], [6.698, 5.622, 6.586], [3.082, 10.198, 5.624], [0.436, 0.491, 10.551], [2.336, 0.606, 7.957], [8.447, 10.5, 12.48], [7.866, 4.524, 6.239], [8.381, 3.581, 12.43], [9.377, 0.523, 6.792], [7.292, 7.122, 6.23], [1.704, 3.716, 6.343], [3.676, 7.601, 5.49], [1.979, 0.696, 6.362], [1.618, 9.56, 12.316], [8.76, 8.992, 15.194], [3.804, 6.419, 7.67], [4.608, 0.813, 9.304], [5.572, 0.052, 17.129], [5.424, 10.409, 11.553], [8.884, 2.026, 6.34], [8.414, 7.812, 9.207], [9.402, 3.874, 8.249], [4.685, 5.792, 8.861], [0.396, 0.261, 6.214], [2.527, 4.413, 12.564], [3.806, 2.176, 11.495], [2.661, 4.949, 5.78], [9.754, 5.168, 9.154], [0.123, 4.007, 5.982], [0.292, 0.924, 16.835], [7.057, 2.668, 12.415], [8.135, 6.14, 13.009], [7.638, 7.514, 10.57], [7.172, 8.71, 6.662], [9.064, 5.068, 12.242], [1.629, 3.311, 10.457], [8.358, 9.813, 6.294], [4.127, 9.036, 6.169], [3.829, 6.07, 6.087], [2.122, 2.226, 5.786], [2.476, 8.49, 11.447], [5.016, 1.291, 10.846], [5.762, 9.239, 5.996], [9.676, 8.811, 9.51], [1.95, 3.868, 19.032], [9.065, 10.082, 16.739], [4.23, 9.618, 17.168], [3.794, 9.4, 22.975], [0.293, 5.519, 24.455], [2.042, 1.564, 24.079], [3.875, 8.027, 18.629], [7.29, 4.156, 22.985], [5.473, 5.59, 20.297], [2.043, 6.816, 24.083], [9.033, 5.566, 22.504], [7.295, 7.964, 24.51], [9.03, 0.315, 22.492], [0.292, 7.962, 24.506], [3.788, 9.636, 20.94], [0.292, 4.153, 22.981], [0.389, 9.616, 20.8], [6.976, 9.732, 17.369], [7.414, 9.683, 20.878], [5.545, 8.286, 22.695], [5.456, 1.259, 18.298], [2.041, 5.565, 22.5], [3.709, 6.746, 20.209], [0.232, 8.397, 19.028], [7.29, 2.711, 24.508], [7.292, 9.402, 22.976], [9.039, 3.04, 22.692], [8.859, 5.619, 20.389], [9.042, 8.286, 22.692], [0.291, 9.401, 22.977], [7.287, 0.269, 24.45], [2.183, 9.37, 18.868], [7.465, 8.467, 19.249], [0.158, 4.704, 20.853], [9.038, 1.565, 24.078], [5.541, 3.039, 22.694], [2.205, 0.341, 20.37], [5.544, 5.568, 22.502], [5.45, 6.612, 18.235], [7.26, 1.564, 20.264], [0.64, 2.47, 18.107], [10.126, 6.149, 16.28], [3.794, 0.266, 24.448], [2.044, 3.036, 22.689], [0.293, 2.709, 24.501], [9.204, 0.768, 20.427], [5.54, 0.316, 22.49], [3.793, 7.96, 24.506], [7.295, 4.363, 20.816], [2.043, 8.286, 22.691], [7.012, 6.857, 20.374], [5.544, 6.815, 24.088], [6.087, 3.156, 13.632], [3.77, 3.008, 18.856], [5.54, 1.562, 24.078], [9.106, 9.985, 18.892], [3.779, 4.275, 20.783], [0.284, 0.268, 24.448], [5.525, 0.319, 20.396], [0.613, 1.586, 20.199], [2.024, 5.405, 20.366], [0.388, 8.981, 17.092], [0.776, 3.736, 16.618], [3.88, 1.605, 20.383], [7.289, 5.519, 24.466], [9.041, 6.816, 24.088], [3.789, 2.708, 24.508], [3.792, 4.152, 22.982], [2.039, 0.313, 22.496], [2.489, 1.411, 18.142], [3.792, 5.518, 24.457], [3.713, 4.268, 17.135], [1.719, 5.549, 16.449], [8.756, 7.796, 17.744], [8.516, 5.228, 18.304], [5.885, 8.263, 11.448], [4.544, 6.105, 15.15], [5.86, 7.982, 13.844], [2.008, 10.232, 16.874], [3.758, 7.993, 14.685], [5.48, 0.745, 15.662], [2.558, 9.693, 15.084], [7.546, 1.225, 13.158], [6.565, 3.671, 16.462], [2.973, 7.33, 16.96], [6.774, 2.121, 15.158], [0.08, 5.22, 12.794], [1.527, 1.821, 12.596], [7.443, 6.319, 16.001], [9.29, 2.364, 18.92], [7.74, 7.607, 14.277], [5.522, 9.087, 19.31], [7.349, 2.918, 18.498], [5.421, 5.312, 16.672], [9.337, 7.51, 20.155], [1.249, 6.658, 19.002]]}, "structure_after_r2SCAN": {"cell_angstrom": [10.5, 10.5, 30.0], "elements": "O O Si O O O O Si O O O Si O O O Si O Si Si O O O O O O O Si O Si Si O O O Si O O Si O Si O Si O O O O Si O O Si O Si O O O O Si O O Si O O Si Si O O Si Si O Si Si O O O Hf O Hf O Hf Hf Hf Hf Hf O O O O O Hf O O O O O O O Hf O Hf O Hf O Hf O O Hf O Hf O Hf O O O Hf O O O O Hf O O O O O Hf O Hf Hf O O O Hf O Hf O O O O Hf O Hf O O O O Ce O O Ce O O Sn Ce O O O O O Sn O O O O Sn O Ce Sn O O", "tags": "011101100111100111110100110110010101000001100110000011000111101100001101111222121222221211121211222122211122121111222122121211211211111122222121111111111111111111111111", "positions_angstrom": [[8.967, 6.445, 8.533], [10.003, 0.198, 12.999], [2.463, 2.902, 11.797], [4.988, 6.848, 10.044], [9.405, 0.626, 8.419], [8.297, 1.242, 16.338], [9.164, 5.037, 10.628], [9.169, 3.607, 6.664], [5.308, 5.463, 5.705], [5.671, 3.747, 18.898], [7.911, 8.95, 12.777], [8.858, 6.013, 16.98], [1.832, 6.924, 11.553], [7.286, 8.563, 8.296], [1.901, 3.538, 7.946], [0.856, 0.379, 12.121], [3.847, 8.164, 12.38], [2.046, 4.353, 9.299], [9.65, 10.377, 9.8], [2.921, 9.279, 10.063], [4.008, 9.13, 7.785], [3.626, 4.708, 9.502], [6.119, 5.39, 8.138], [0.86, 5.498, 9.206], [2.049, 6.331, 14.173], [8.435, 0.144, 10.863], [3.455, 10.267, 8.781], [6.369, 2.274, 11.022], [1.685, 5.723, 12.709], [6.698, 5.622, 6.586], [3.082, 10.198, 5.624], [0.472, 0.44, 10.534], [2.336, 0.606, 7.957], [8.51, 10.383, 12.473], [7.866, 4.524, 6.239], [8.499, 3.437, 12.399], [9.377, 0.523, 6.792], [7.292, 7.122, 6.23], [1.704, 3.716, 6.343], [3.676, 7.601, 5.49], [1.979, 0.696, 6.362], [1.658, 9.498, 12.308], [8.936, 8.728, 15.156], [3.804, 6.419, 7.67], [4.608, 0.813, 9.304], [5.707, -0.221, 17.054], [5.44, 10.376, 11.556], [8.884, 2.026, 6.34], [8.414, 7.812, 9.207], [9.402, 3.874, 8.249], [4.685, 5.792, 8.861], [0.396, 0.261, 6.214], [2.615, 4.349, 12.556], [3.862, 2.157, 11.48], [2.661, 4.949, 5.78], [9.754, 5.168, 9.154], [0.123, 4.007, 5.982], [0.413, 0.653, 16.794], [7.142, 2.57, 12.408], [8.213, 5.976, 13.02], [7.682, 7.502, 10.588], [7.172, 8.71, 6.662], [9.146, 4.939, 12.224], [1.652, 3.295, 10.454], [8.358, 9.813, 6.294], [4.127, 9.036, 6.169], [3.829, 6.07, 6.087], [2.122, 2.226, 5.786], [2.541, 8.445, 11.454], [5.056, 1.256, 10.839], [5.762, 9.239, 5.996], [9.703, 8.788, 9.466], [2.094, 3.552, 18.996], [9.192, 9.84, 16.69], [4.397, 9.299, 17.074], [3.929, 9.118, 22.912], [0.428, 5.236, 24.392], [2.176, 1.281, 24.016], [4.01, 7.74, 18.575], [7.425, 3.874, 22.922], [5.604, 5.291, 20.234], [2.178, 6.533, 24.02], [9.167, 5.284, 22.441], [7.429, 7.681, 24.447], [9.165, 0.033, 22.429], [0.427, 7.679, 24.443], [3.915, 9.335, 20.875], [0.427, 3.87, 22.918], [0.525, 9.318, 20.742], [7.113, 9.46, 17.296], [7.556, 9.403, 20.811], [5.68, 8.003, 22.632], [5.574, 0.964, 18.238], [2.176, 5.283, 22.437], [3.846, 6.442, 20.138], [0.36, 8.1, 18.971], [7.425, 2.428, 24.445], [7.427, 9.119, 22.912], [9.174, 2.757, 22.629], [8.999, 5.339, 20.331], [9.176, 8.003, 22.628], [0.426, 9.118, 22.914], [7.422, -0.014, 24.387], [2.318, 9.096, 18.803], [7.596, 8.174, 19.189], [0.291, 4.408, 20.791], [9.173, 1.283, 24.015], [5.675, 2.757, 22.631], [2.336, 0.052, 20.321], [5.678, 5.285, 22.439], [5.57, 6.318, 18.159], [7.388, 1.281, 20.196], [0.777, 2.202, 18.042], [10.244, 5.828, 16.219], [3.928, -0.016, 24.385], [2.179, 2.754, 22.626], [0.427, 2.427, 24.438], [9.327, 0.472, 20.358], [5.674, 0.034, 22.427], [3.928, 7.678, 24.443], [7.442, 4.077, 20.753], [2.177, 8.004, 22.628], [7.14, 6.562, 20.302], [5.679, 6.532, 24.025], [6.207, 3.038, 13.656], [3.91, 2.71, 18.785], [5.675, 1.279, 24.015], [9.237, 9.691, 18.827], [3.922, 3.984, 20.732], [0.419, -0.014, 24.385], [5.655, 0.032, 20.326], [0.745, 1.282, 20.13], [2.159, 5.101, 20.3], [0.509, 8.705, 17.04], [0.934, 3.463, 16.563], [4.007, 1.308, 20.323], [7.424, 5.237, 24.403], [9.176, 6.534, 24.024], [3.924, 2.426, 24.445], [3.927, 3.87, 22.919], [2.174, 0.031, 22.432], [2.628, 1.135, 18.055], [3.927, 5.236, 24.394], [3.855, 3.993, 17.093], [1.872, 5.279, 16.305], [8.891, 7.492, 17.696], [8.638, 4.929, 18.24], [5.91, 8.231, 11.453], [4.562, 5.806, 15.082], [5.934, 7.802, 13.885], [2.109, 9.957, 16.838], [3.869, 7.815, 14.681], [5.604, 0.508, 15.605], [2.651, 9.538, 15.038], [7.613, 1.11, 13.151], [6.676, 3.421, 16.424], [3.079, 7.073, 16.914], [6.893, 1.885, 15.107], [0.172, 5.116, 12.734], [1.58, 1.758, 12.565], [7.544, 6.079, 15.954], [9.424, 2.066, 18.856], [7.819, 7.433, 14.256], [5.657, 8.805, 19.254], [7.488, 2.648, 18.443], [5.531, 5.06, 16.57], [9.46, 7.225, 20.103], [1.384, 6.376, 18.969]]}, "run_times": ["melt and quench of 2 cells with the learned potential PET-MAD, 64 runs (168 atoms): 2,200 to 5,643 s each on 4 vCPUs (AMD EPYC, Intel Xeon).", "r²SCAN relaxation, 127 runs (168 atoms): 482 to 7,716 s each on 16 vCPUs (AMD EPYC, Intel Xeon).", "HSE06 single point, 4 runs (168 atoms): 494 to 1,278 s each on 16 vCPUs (AMD EPYC, Intel Xeon)."]}